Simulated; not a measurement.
{"formula": "AcPdScTe3", "space_group": "P2_1/m", "property": "Bader charges", "method": {"name": "r²SCAN+rVV10, with Bader's analysis of the density", "program": "our DFT code", "known_error": "In our tests on over 100 crystals, our DFT code's and VASP's mean charges of an element differed by 0.01 e in the median, and by about 0.3 e at most, in perchlorates, where our DFT code's match a calculation with all the electrons."}, "notes": ["Sites are numbered by element in the order of the structure's list, and are given only where an element's atoms differ by 0.05 e or more.", "A Bader charge is not an oxidation state: in a salt it's usually smaller, and in an alloy it also counts how the atoms share the space.", "Our own script averages the atoms' charges, and gives any maximum of the density on a bond between two like atoms of a non-metal or metalloid to those atoms.", "Electrons between the atoms, as in an electride, count as an atom's unless the density has a maximum there.", "The values leave out spin–orbit coupling."], "caution": "The crystal's structure or ground state is in some doubt; see the notes after the results.", "values": {"mean_charges_e": {"Pd": -0.4, "Sc": 1.66, "Ac": 1.83, "Te": -1.03}, "charges_of_unlike_sites_e": {"Te1": -1.01, "Te2": -1.21, "Te3": -0.87}, "mean_basin_volumes_Å3": {"Pd": 20.8, "Sc": 11.7, "Ac": 26.1, "Te": 36.9}}, "structure": {"cell": {"a": 7.977, "b": 4.286, "c": 10.24, "beta": 104.73}, "sites": [["Pd", "2e", 0.0785, 0.25, 0.0978], ["Sc", "2e", 0.6925, 0.25, 0.6712], ["Ac", "2e", 0.228, 0.25, 0.7993], ["Te", "2e", 0.0745, 0.25, 0.3606], ["Te", "2e", 0.5723, 0.25, 0.3668], ["Te", "2e", 0.7182, 0.25, 0.9503]], "relaxed_in": "r²SCAN+rVV10", "starting_structure": "a calculated one from the Alexandria database"}, "ground_state": {"method": "r²SCAN+rVV10", "program": "our DFT code", "energy_above_hull_meV_per_atom": 18, "magnetic_order": "none"}, "notes_on_the_results": {"notes": ["The remaining notes are on the crystal's structure and ground state.", "The ground state's bands, in r²SCAN+rVV10, touch or overlap only slightly, and that functional can close a real gap."]}, "run_times": {"this_property": ["Our DFT code, r²SCAN+rVV10 single point with Bader charges (12 atoms, 280 k-points): 38 s on 16 vCPUs (Intel Xeon)."]}}